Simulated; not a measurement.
{"formula": "Ba2MgBiAs", "space_group": "Cmc2_1", "property": "phonon spectrum", "method": {"name": "harmonic phonons by finite displacements in r²SCAN+rVV10", "program": "The DFT code for the forces and phonopy 4.13 for the interpolation, with our own scripts for the force constants and sums", "known_error": "In our tests of r²SCAN on insulators without moments, the highest optical frequency at Γ, without any longitudinal shift, was typically 1.3% from the measured one (91 crystals) and the entropy at 298 K 1.2% (62), with nine in ten within about 6 and 4%, but one soft polar mode was 30% too low."}, "notes": ["The force constants are from frozen waves at 6 distinct wavevectors, on a superlattice that is at least 9 Å across.", "The LO–TO splitting is from Born charges and ε∞ found by perturbation theory with r²SCAN.", "The optical frequencies at Γ are without the shift of the longitudinal modes.", "On a superlattice under 10 Å across the displacements may be off by 5% or more, since it has few of the long waves on which they rest.", "The sums over the modes are given whether or not the crystal survives to each temperature, and leave out anharmonicity and thermal expansion.", "An instability between the calculated wavevectors could be missed, as could a weak one to a uniform strain.", "The Debye temperature is that of a Debye spectrum with the same mean frequency, and can lie far from the usual one, which rests on the sound waves.", "The dispersion's lines are in the reciprocal axes of the conventional cell, and run from Γ up to the wave that doubles the primitive cell. A point with * is interpolated, which is least sure for the lowest branches, and can make a real mode imaginary. At ζ = 0 the longitudinal modes have their shift for that direction. On a superlattice under 10 Å across, a low mode with * can be off by half or more, as one was in our test of HfVGe.", "Wavevectors q are in the reciprocal axes of the conventional cell. After ≡ comes the shortest equivalent one.", "The vibrations are calculated without spin–orbit coupling, which can shift them with such heavy atoms.", "The remaining notes are on the crystal's structure and ground state.", "The ground state's two gaps alone don't show whether spin–orbit coupling has inverted the bands.", "Without spin–orbit coupling, the gap in r²SCAN+rVV10 of a compound of Pb, Bi or Po can be far wider than the real one, as it is in PbTe and Bi₂Te₃.", "With spin–orbit coupling a gap in r²SCAN+rVV10 is usually too narrow, unless the bands are inverted, so it needn't be nearer the real one than the gap without."], "structure": {"cell": {"a": 4.736, "b": 17.723, "c": 8.577}, "sites": [["Ba", "4a", 0, 0.041, 0], ["Ba", "4a", 0, 0.2171, 0.3622], ["Mg", "4a", 0, 0.404, 0.153], ["Bi", "4a", 0, 0.4322, 0.7996], ["As", "4a", 0, 0.1644, 0.726]], "relaxed_in": "r²SCAN+rVV10", "starting_structure": "a calculated one from the Open Quantum Materials Database"}, "values": {"has_imaginary_modes": false, "highest_frequency_cm-1": 245, "optical_frequencies_at_gamma_cm-1": [36, 57, 60, 64, 69, 74, 78, 82, 85, 85, 90, 92, 96, 96, 101, 109, 110, 110, 114, 141, 143, 161, 187, 225, 225, 231, 235], "highest_longitudinal_frequency_at_gamma_cm-1": 245, "frequencies_at_zone_boundary_cm-1": {"q = (1, 0, 0) ≡ (0, 1, 0)": [23, 33, 37, 47, 49, 57, 62, 65, 73, 75, 80, 82, 85, 93, 93, 97, 102, 103, 104, 106, 112, 124, 146, 151, 161, 188, 225, 225, 235, 238], "q = (0, 0, 1/2)": [24, 24, 41, 41, 53, 53, 64, 64, 69, 69, 87, 87, 90, 90, 91, 91, 101, 101, 104, 104, 116, 116, 146, 146, 184, 184, 225, 225, 237, 237], "q = (1, 0, 1/2) ≡ (0, 1, 1/2)": [35, 35, 49, 49, 56, 56, 61, 61, 62, 62, 80, 80, 94, 94, 96, 96, 100, 100, 103, 103, 118, 118, 143, 143, 182, 182, 225, 225, 238, 238], "q = (1/2, 1/2, 1/2)": [42, 42, 55, 55, 64, 64, 68, 68, 74, 74, 81, 81, 91, 91, 103, 103, 105, 105, 112, 112, 141, 141, 148, 148, 177, 177, 216, 216, 236, 236], "q = (1/2, 1/2, 0)": [50, 54, 54, 59, 61, 62, 68, 69, 71, 80, 83, 86, 87, 89, 94, 103, 103, 109, 111, 112, 141, 143, 145, 147, 169, 187, 207, 220, 232, 239]}, "dispersion_cm-1": {"(ζ, 0, 0)": {"ζ = 0": [0, 0, 0, 36, 57, 60, 65, 69, 74, 78, 82, 85, 85, 90, 93, 96, 96, 101, 109, 111, 115, 127, 141, 143, 161, 187, 225, 231, 235, 245], "ζ = 1/2*": [51, 52, 55, 59, 61, 63, 68, 69, 70, 80, 83, 86, 87, 89, 94, 103, 103, 110, 111, 112, 142, 142, 146, 146, 169, 187, 207, 220, 232, 239], "ζ = 1": [23, 33, 37, 47, 49, 57, 62, 65, 73, 75, 80, 82, 85, 93, 93, 97, 102, 103, 104, 106, 112, 124, 146, 151, 161, 188, 225, 225, 235, 238]}, "(0, ζ, 0)": {"ζ = 0": [0, 0, 0, 36, 57, 60, 64, 69, 74, 78, 82, 85, 90, 92, 93, 96, 96, 101, 110, 110, 111, 126, 141, 152, 161, 190, 225, 225, 235, 238], "ζ = 1/2*": [15, 20, 28, 40, 56, 56, 62, 70, 75, 76, 82, 84, 85, 93, 93, 97, 99, 101, 106, 109, 112, 125, 143, 151, 161, 189, 225, 225, 235, 238], "ζ = 1": [23, 33, 37, 47, 49, 57, 62, 65, 73, 75, 80, 82, 85, 93, 93, 97, 102, 103, 104, 106, 112, 124, 146, 151, 161, 188, 225, 225, 235, 238]}, "(0, 0, ζ)": {"ζ = 0": [0, 0, 0, 37, 57, 60, 64, 69, 74, 78, 82, 85, 85, 90, 92, 96, 96, 107, 109, 110, 114, 115, 143, 143, 183, 187, 225, 225, 231, 238], "ζ = 1/4*": [14, 22, 28, 36, 53, 55, 62, 65, 74, 80, 81, 86, 88, 89, 92, 96, 99, 100, 105, 108, 114, 117, 145, 145, 183, 186, 225, 225, 233, 238], "ζ = 1/2": [24, 24, 41, 41, 53, 53, 64, 64, 69, 69, 87, 87, 90, 90, 91, 91, 101, 101, 104, 104, 116, 116, 146, 146, 184, 184, 225, 225, 237, 237]}}, "density_of_states": {"bin_width_cm-1": 20, "percent_of_modes": [0, 4, 12, 17, 19, 16, 3, 8, 3, 3, 2, 11, 0]}, "mean_frequency_cm-1": 112, "mean_frequency_by_element_cm-1": {"Ba": 83, "Mg": 199, "Bi": 72, "As": 122}, "debye_temperature_of_the_mean_frequency_K": 214, "widest_gap_cm-1": 17, "branch_groups": [{"branches": 24, "range_cm-1": [0, 152], "kinetic_energy_percent": {"Ba": 49, "Bi": 25, "As": 23}}, {"branches": 2, "range_cm-1": [161, 190], "kinetic_energy_percent": {"Mg": 85}}, {"branches": 4, "range_cm-1": [207, 245], "kinetic_energy_percent": {"Mg": 89}}], "zero_point_energy_meV_per_atom": 20.8, "vibrational_free_energy_meV_per_atom": {"50 K": 19, "100 K": 12, "200 K": -17, "298 K": -57, "600 K": -225, "1000 K": -507}, "vibrational_entropy_J_per_K_mol_atoms": {"50 K": 8.0, "100 K": 19.4, "200 K": 34.6, "298 K": 44.1, "600 K": 61.3, "1000 K": 73.9}, "isochoric_heat_capacity_J_per_K_mol_atoms": {"50 K": 12.7, "100 K": 19.8, "200 K": 23.4, "298 K": 24.2, "600 K": 24.8, "1000 K": 24.9}, "isochoric_specific_heat_at_298_K_J_per_g_K": 0.208, "mean_on_site_force_constant_N_per_m": {"Ba": 63, "Mg": 59, "Bi": 72, "As": 73}, "rms_displacement_along_one_axis_at_298_K_Å": {"Ba": 0.114, "Mg": 0.116, "Bi": 0.105, "As": 0.109}, "rms_displacement_along_one_axis_at_0_K_Å": {"Ba": 0.042, "Mg": 0.062, "Bi": 0.036, "As": 0.046}, "rms_displacement_by_axis_at_298_K_Å": {"Ba": {"a": 0.105, "b": 0.12, "c": 0.115}, "Mg": {"a": 0.108, "b": 0.118, "c": 0.122}, "Bi": {"a": 0.099, "b": 0.112, "c": 0.103}, "As": {"a": 0.096, "b": 0.113, "c": 0.117}}}, "ground_state": {"method": "r²SCAN+rVV10", "program": "dft", "energy_above_hull_meV_per_atom": 23, "magnetic_order": "none"}, "notes_on_the_results": {"notes": ["The zone's boundary is listed only where a wave doubles the cell. The softest mode there has 55% of its kinetic energy on Bi and 37% on Ba, and moves the atoms mostly along c."]}, "run_times": {"this_property": ["r²SCAN+rVV10 single point, 81 runs: from 13 s (10 atoms, 192 k-points) to 58 s (20 atoms, 96 k-points) on 16 vCPUs, summing to 54 min.", "r²SCAN DFPT permittivity and Born charges with their ground state (10 atoms, 144 k-points, further k-points of its own for the field's response): 73 s on 16 vCPUs (AMD EPYC).", "phonopy, phonon spectrum and thermal properties from given force constants (10 atoms): 2 s on 4 vCPUs (AMD EPYC).", "phonopy, phonon density of states from given force constants (10 atoms): 1 s on 4 vCPUs (AMD EPYC).", "phonopy, phonon dispersion from given force constants (10 atoms): 1 s on 4 vCPUs (AMD EPYC).", "Together these used 15 vCPU-hours."]}}